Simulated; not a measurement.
{"formula": "Sc6RuCu", "space_group": "I4/mmm", "property": "relaxed structure and formation energy", "method": {"name": "r²SCAN", "program": "dft", "known_error": "On alloys and other crystals with few anions or none in our tests, it missed measured formation enthalpies by 0.05 eV per atom and volumes by 1.5% on average. Its competing phases and elements may have used any of our builds. Put on one zero, their energies agreed within 0.13 meV per atom in nine of ten, but about one magnetic run in fifty ended in another state."}, "notes": ["A learned potential took the relaxation's first steps, and DFT finished it. No distortion of lower symmetry was looked for, except any that an order of spins or orbitals brings, so the crystal may be unstable against one.", "The hull is built from a list of measured and predicted phases of these elements, in the same method. Most of those were relaxed by a learned potential and then loosely by DFT, which in a few left the potential's cell as it was.", "In our tests the cohesive energies of 22 transition metals missed by 0.4 eV per atom on average, and a compound carries its elements' errors in proportion.", "The states at the Fermi level are averaged over about 0.1 eV.", "A label such as Sc1 counts that element's sites, in the structure's order.", "The formation energy is relative to hcp Sc (ferromagnetic in r²SCAN, unlike the real metal; the moments lower that metal by about 40 meV per Sc atom), hcp Ru and fcc Cu.", "Our list of phases has no other structure of this formula, so none was compared.", "r²SCAN can give a metal moments that are too large, or that the real one lacks, and can choose the wrong order."], "values": {"formation_energy_eV_per_atom": -0.206, "energy_above_hull_meV_per_atom": 70, "cohesive_energy_eV_per_atom": 4.5, "band_gap_eV": 0.0, "states_at_fermi_level_per_eV_per_atom": 0.79, "unenhanced_sommerfeld_coefficient_mJ_per_K2_per_mol_of_atoms": 1.85, "density_g_per_cm3": 4.3, "volume_Å3_per_atom": 20.95, "magnetic_order": "antiferromagnetic", "kind_of_order_is_decided_in_this_method": true, "net_moment_μB_per_formula_unit": 0.0, "dimensions_of_bonding": 3, "is_polar": false, "nearest_neighbours_Å": {"Sc–Cu": 2.78, "Sc–Ru": 2.78, "Sc–Sc": 3.09}, "neighbours": {"Sc1": "12 Sc (4 at 3.26, 4 at 3.29 and 4 at 3.35 Å) [cuboctahedron]", "Sc2": "2 Ru at 2.78 Å, 2 Cu at 2.78 Å and 9 Sc at 3.09 to 3.35 Å", "Ru": "8 Sc at 2.78 Å [cube]", "Cu": "8 Sc at 2.78 Å [cube]"}, "shortest_distances_of_other_pairs_Å": {"Ru–Cu": 3.26}, "lowest_mixture_of_other_formulas": [{"formula": "Sc8RuCu2", "space_group": "C2/m", "share_of_atoms": 0.688, "formation_energy_eV_per_atom": -0.262, "structure_is_from": "OQMD"}, {"formula": "Sc11Ru4", "space_group": "Fm-3m", "share_of_atoms": 0.234, "formation_energy_eV_per_atom": -0.411, "structure_is_from": "the Materials Project"}, {"formula": "Sc", "share_of_atoms": 0.078}], "energy_above_that_mixture_meV_per_atom": 70}, "structure": {"cell": {"a": 4.615, "c": 15.734}, "sites": [["Sc", "4e", 0, 0, 0.2472], ["Sc", "8g", 0, 0.5, 0.0983], ["Ru", "2a", 0, 0, 0], ["Cu", "2b", 0, 0, 0.5]], "relaxed_in": "r²SCAN", "before_relaxation": {"source": "a calculated one from the Alexandria database", "space_group": "I4/mmm", "cell": {"a": 4.604, "c": 15.907}, "sites": [["Sc", "4e", 0, 0, 0.2471], ["Sc", "8g", 0, 0.5, 0.0985], ["Ru", "2a", 0, 0, 0], ["Cu", "2b", 0, 0, 0.5]]}}, "run_times": {"relaxation_and_ground_state": ["The learned potential PET-MAD, first guess at the structure, which DFT may not use (8 atoms): 14 s on 4 vCPUs (AMD EPYC).", "r²SCAN single point, 9 runs: from 6 s (8 atoms, 243 k-points, light settings) to 40 s (16 atoms, 128 k-points, spin-polarised, light settings) on 4 vCPUs, summing to 3.0 min.", "r²SCAN single point, 7 runs (spin-polarised): from 18 s (16 atoms, 128 k-points, light settings) to 77 s (32 atoms, 108 k-points, light settings) on 16 vCPUs (AMD EPYC), summing to 4.3 min.", "r²SCAN relaxation, 3 runs (spin-polarised): from 17 s (8 atoms, 243 k-points, 6 steps) to 55 s (16 atoms, 120 k-points, 6 steps) on 16 vCPUs (AMD EPYC), summing to 91 s.", "r²SCAN single point, 2 runs (spin-polarised, light settings): 74 s (16 atoms, 128 k-points) and 81 s (8 atoms, 243 k-points) on 4 vCPUs (AMD EPYC).", "r²SCAN single point with band energies (16 atoms, 288 k-points, bands at 85 k-points, spin-polarised): 46 s on 16 vCPUs (AMD EPYC).", "Together these used 2.1 vCPU-hours."]}}